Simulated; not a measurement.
{"formula": "MnH10C8O12", "space_group": "P-1", "property": "infrared spectrum", "method": {"name": "r²SCAN+U+rVV10 (U = 1.7 eV on Mn), from the harmonic vibrations at Γ and the Born charges, with those charges from Berry phases, and with the electronic permittivity in HSE06", "program": "dft", "known_error": "In our tests of r²SCAN on 200 measured infrared and Raman lines of 41 crystals, half of the frequencies were within 1.6% and nine in ten within 7%, soft ones worst, but no intensity was compared with a measurement; none of those tests was on a magnet."}, "notes": ["In our tests HSE06's electronic permittivity was 5% below the measured one in MnO, and 7 to 25% below PBEsol+U's in four oxides.", "By symmetry, the optical modes are 42Ag, seen in Raman spectra alone; and 48Au, seen in infrared spectra alone.", "Only a few kinds of bond are examined in naming a mode's motion, so it may also stretch others.", "The lines are at their harmonic, transverse frequencies, and a negative one is imaginary. Stability away from Γ wasn't calculated. Intensities are areas, averaged over directions and for a mole of the formula as it's written. A relative one has the largest as 100, and is null where symmetry forbids the line. Only the main shares of the kinetic energy are given.", "The remaining notes are on the crystal's structure and ground state.", "In our tests on oxides of divalent Mn or Ni, the gap in r²SCAN with a U was mostly too narrow, by up to 1.8 eV.", "r²SCAN+U+rVV10 can choose the wrong magnetic order, or give one to a crystal that really has none."], "caution": "Some of these results are doubtful; see the notes after them.", "values": {"infrared_active_lines": 48, "strongest_line_cm-1": null, "as_calculated_for_the_unstable_structure": {"strongest_line_cm-1": null, "its_intensity_km_per_mol": null, "total_intensity_km_per_mol": 58917, "highest_polar_longitudinal_frequency_cm-1": 3517, "lines": [{"frequency_cm-1": -737, "symmetry": "Au", "relative_intensity": 100, "raman_active": false, "kinetic_energy": "H 85%"}, {"frequency_cm-1": -100, "symmetry": "Au", "relative_intensity": 3, "raman_active": false, "kinetic_energy": "O 40%, H 29%, Mn 23%"}, {"frequency_cm-1": 74, "symmetry": "Au", "relative_intensity": 0, "raman_active": false, "kinetic_energy": "O 52%, Mn 30%, C 16%"}, {"frequency_cm-1": 93, "symmetry": "Au", "relative_intensity": 0, "raman_active": false, "kinetic_energy": "O 63%, Mn 21%"}, {"frequency_cm-1": 99, "symmetry": "Ag", "relative_intensity": null, "raman_active": true, "kinetic_energy": "O 77%, C 21%"}, {"frequency_cm-1": 103, "symmetry": "Ag", "relative_intensity": null, "raman_active": true, "kinetic_energy": "O 73%, C 25%"}, {"frequency_cm-1": 111, "symmetry": "Au", "relative_intensity": 0, "raman_active": false, "kinetic_energy": "O 68%, Mn 18%"}, {"frequency_cm-1": 115, "symmetry": "Ag", "relative_intensity": null, "raman_active": true, "kinetic_energy": "O 68%, C 31%"}, {"frequency_cm-1": 123, "symmetry": "Au", "relative_intensity": 0, "raman_active": false, "kinetic_energy": "O 77%"}, {"frequency_cm-1": 130, "symmetry": "Ag", "relative_intensity": null, "raman_active": true, "kinetic_energy": "O 88%"}, {"frequency_cm-1": 138, "symmetry": "Au", "relative_intensity": 0, "raman_active": false, "kinetic_energy": "O 84%"}, {"frequency_cm-1": 148, "symmetry": "Ag", "relative_intensity": null, "raman_active": true, "kinetic_energy": "O 78%, C 19%"}, {"frequency_cm-1": 154, "symmetry": "Au", "relative_intensity": 0, "raman_active": false, "kinetic_energy": "O 72%, Mn 18%"}, {"frequency_cm-1": 156, "symmetry": "Au", "relative_intensity": 0, "raman_active": false, "kinetic_energy": "O 75%, Mn 17%"}, {"frequency_cm-1": 157, "symmetry": "Ag", "relative_intensity": null, "raman_active": true, "kinetic_energy": "O 80%, C 19%"}, {"frequency_cm-1": 182, "symmetry": "Ag", "relative_intensity": null, "raman_active": true, "kinetic_energy": "O 92%"}, {"frequency_cm-1": 190, "symmetry": "Ag", "relative_intensity": null, "raman_active": true, "kinetic_energy": "O 80%"}, {"frequency_cm-1": 209, "symmetry": "Au", "relative_intensity": 0, "raman_active": false, "kinetic_energy": "O 66%, Mn 21%"}, {"frequency_cm-1": 226, "symmetry": "Au", "relative_intensity": 0, "raman_active": false, "kinetic_energy": "O 51%, C 26%, Mn 19%"}, {"frequency_cm-1": 231, "symmetry": "Ag", "relative_intensity": null, "raman_active": true, "kinetic_energy": "O 81%"}, {"frequency_cm-1": 252, "symmetry": "Au", "relative_intensity": 0, "raman_active": false, "kinetic_energy": "O 86%"}, {"frequency_cm-1": 254, "symmetry": "Ag", "relative_intensity": null, "raman_active": true, "kinetic_energy": "O 90%"}, {"frequency_cm-1": 259, "symmetry": "Au", "relative_intensity": 0, "raman_active": false, "kinetic_energy": "O 56%, C 39%"}, {"frequency_cm-1": 267, "symmetry": "Ag", "relative_intensity": null, "raman_active": true, "kinetic_energy": "O 54%, C 45%"}, {"frequency_cm-1": 290, "symmetry": "Au", "relative_intensity": 0, "raman_active": false, "kinetic_energy": "O 69%, Mn 19%"}, {"frequency_cm-1": 290, "symmetry": "Ag", "relative_intensity": null, "raman_active": true, "kinetic_energy": "O 70%, C 28%"}, {"frequency_cm-1": 313, "symmetry": "Ag", "relative_intensity": null, "raman_active": true, "kinetic_energy": "O 88%"}, {"frequency_cm-1": 314, "symmetry": "Au", "relative_intensity": 0, "raman_active": false, "kinetic_energy": "O 76%"}, {"frequency_cm-1": 338, "symmetry": "Au", "relative_intensity": 0, "raman_active": false, "kinetic_energy": "O 77%"}, {"frequency_cm-1": 363, "symmetry": "Ag", "relative_intensity": null, "raman_active": true, "kinetic_energy": "O 77%, C 17%"}, {"frequency_cm-1": 382, "symmetry": "Ag", "relative_intensity": null, "raman_active": true, "kinetic_energy": "O 90%"}, {"frequency_cm-1": 400, "symmetry": "Au", "relative_intensity": 2, "raman_active": false, "kinetic_energy": "O 65%, Mn 20%"}, {"frequency_cm-1": 422, "symmetry": "Au", "relative_intensity": 0, "raman_active": false, "kinetic_energy": "O 77%"}, {"frequency_cm-1": 439, "symmetry": "Au", "relative_intensity": 3, "raman_active": false, "kinetic_energy": "O 51%, H 44%"}, {"frequency_cm-1": 543, "symmetry": "Ag", "relative_intensity": null, "raman_active": true, "kinetic_energy": "O 81%, C 17%"}, {"frequency_cm-1": 585, "symmetry": "Ag", "relative_intensity": null, "raman_active": true, "kinetic_energy": "H 89%"}, {"frequency_cm-1": 605, "symmetry": "Au", "relative_intensity": 0, "raman_active": false, "kinetic_energy": "H 94%"}, {"frequency_cm-1": 633, "symmetry": "Ag", "relative_intensity": null, "raman_active": true, "kinetic_energy": "O 64%, C 32%"}, {"frequency_cm-1": 636, "symmetry": "Au", "relative_intensity": 0, "raman_active": false, "kinetic_energy": "C 81%, O 16%"}, {"frequency_cm-1": 642, "symmetry": "Ag", "relative_intensity": null, "raman_active": true, "kinetic_energy": "C 79%, O 16%"}, {"frequency_cm-1": 643, "symmetry": "Au", "relative_intensity": 0, "raman_active": false, "kinetic_energy": "C 86%"}, {"frequency_cm-1": 645, "symmetry": "Ag", "relative_intensity": null, "raman_active": true, "kinetic_energy": "C 63%, O 29%"}, {"frequency_cm-1": 654, "symmetry": "Au", "relative_intensity": 0, "raman_active": false, "kinetic_energy": "O 71%, C 26%"}, {"frequency_cm-1": 668, "symmetry": "Ag", "relative_intensity": null, "raman_active": true, "kinetic_energy": "H 86%"}, {"frequency_cm-1": 679, "symmetry": "Au", "relative_intensity": 2, "raman_active": false, "kinetic_energy": "H 92%"}, {"frequency_cm-1": 698, "symmetry": "Ag", "relative_intensity": null, "raman_active": true, "kinetic_energy": "O 69%, C 28%"}, {"frequency_cm-1": 727, "symmetry": "Au", "relative_intensity": 2, "raman_active": false, "kinetic_energy": "H 70%, O 22%"}, {"frequency_cm-1": 743, "symmetry": "Ag", "relative_intensity": null, "raman_active": true, "kinetic_energy": "H 84%"}, {"frequency_cm-1": 751, "symmetry": "Au", "relative_intensity": 1, "raman_active": false, "kinetic_energy": "O 55%, H 30%, C 15%"}, {"frequency_cm-1": 782, "symmetry": "Ag", "relative_intensity": null, "raman_active": true, "kinetic_energy": "H 44%, O 42%"}, {"frequency_cm-1": 789, "symmetry": "Ag", "relative_intensity": null, "raman_active": true, "kinetic_energy": "H 40%, O 36%, C 25%"}, {"frequency_cm-1": 793, "symmetry": "Au", "relative_intensity": 0, "raman_active": false, "kinetic_energy": "C 92%"}, {"frequency_cm-1": 796, "symmetry": "Ag", "relative_intensity": null, "raman_active": true, "kinetic_energy": "C 78%, H 16%"}, {"frequency_cm-1": 805, "symmetry": "Au", "relative_intensity": 0, "raman_active": false, "kinetic_energy": "H 85%"}, {"frequency_cm-1": 845, "symmetry": "Au", "relative_intensity": 0, "raman_active": false, "kinetic_energy": "C 78%"}, {"frequency_cm-1": 875, "symmetry": "Ag", "relative_intensity": null, "raman_active": true, "kinetic_energy": "C 70%, O 22%"}, {"frequency_cm-1": 888, "symmetry": "Au", "relative_intensity": 1, "raman_active": false, "kinetic_energy": "H 93%"}, {"frequency_cm-1": 908, "symmetry": "Ag", "relative_intensity": null, "raman_active": true, "kinetic_energy": "H 95%"}, {"frequency_cm-1": 931, "symmetry": "Ag", "relative_intensity": null, "raman_active": true, "kinetic_energy": "H 89%"}, {"frequency_cm-1": 942, "symmetry": "Au", "relative_intensity": 2, "raman_active": false, "kinetic_energy": "H 92%"}, {"frequency_cm-1": 1082, "symmetry": "Au", "relative_intensity": 0, "raman_active": false, "kinetic_energy": "C 71%, O 27%"}, {"frequency_cm-1": 1095, "symmetry": "Ag", "relative_intensity": null, "raman_active": true, "kinetic_energy": "C 80%, O 20%"}, {"frequency_cm-1": 1096, "symmetry": "Au", "relative_intensity": 1, "raman_active": false, "kinetic_energy": "C 75%, O 24%"}, {"frequency_cm-1": 1115, "symmetry": "Ag", "relative_intensity": null, "raman_active": true, "kinetic_energy": "C 70%, O 30%"}, {"frequency_cm-1": 1139, "symmetry": "Au", "relative_intensity": 0, "raman_active": false, "kinetic_energy": "C 85%"}, {"frequency_cm-1": 1169, "symmetry": "Ag", "relative_intensity": null, "raman_active": true, "kinetic_energy": "C 84%, O 16%"}, {"frequency_cm-1": 1229, "symmetry": "Au", "relative_intensity": 1, "raman_active": false, "kinetic_energy": "H 96%"}, {"frequency_cm-1": 1245, "symmetry": "Au", "relative_intensity": 0, "raman_active": false, "kinetic_energy": "H 96%"}, {"frequency_cm-1": 1528, "symmetry": "Ag", "relative_intensity": null, "raman_active": true, "kinetic_energy": "C 74%, O 25%"}, {"frequency_cm-1": 1567, "symmetry": "Au", "relative_intensity": 8, "raman_active": false, "kinetic_energy": "C 59%, H 23%, O 18%"}, {"frequency_cm-1": 1601, "symmetry": "Ag", "relative_intensity": null, "raman_active": true, "kinetic_energy": "C 69%, O 26%"}, {"frequency_cm-1": 1610, "symmetry": "Au", "relative_intensity": 4, "raman_active": false, "kinetic_energy": "H 62%, C 22%, O 16%"}, {"frequency_cm-1": 1626, "symmetry": "Au", "relative_intensity": 2, "raman_active": false, "kinetic_energy": "H 80%"}, {"frequency_cm-1": 1640, "symmetry": "Ag", "relative_intensity": null, "raman_active": true, "kinetic_energy": "C 59%, O 24%, H 17%"}, {"frequency_cm-1": 1652, "symmetry": "Au", "relative_intensity": 6, "raman_active": false, "kinetic_energy": "H 59%, C 31%"}, {"frequency_cm-1": 1654, "symmetry": "Au", "relative_intensity": 2, "raman_active": false, "kinetic_energy": "C 48%, H 32%, O 20%"}, {"frequency_cm-1": 1663, "symmetry": "Ag", "relative_intensity": null, "raman_active": true, "kinetic_energy": "H 87%"}, {"frequency_cm-1": 1664, "symmetry": "Au", "relative_intensity": 0, "raman_active": false, "kinetic_energy": "H 68%, C 21%"}, {"frequency_cm-1": 1675, "symmetry": "Au", "relative_intensity": 3, "raman_active": false, "kinetic_energy": "H 69%, C 22%"}, {"frequency_cm-1": 1707, "symmetry": "Ag", "relative_intensity": null, "raman_active": true, "kinetic_energy": "H 78%"}, {"frequency_cm-1": 1836, "symmetry": "Au", "relative_intensity": 0, "raman_active": false, "kinetic_energy": "C 77%, O 21%"}, {"frequency_cm-1": 1843, "symmetry": "Ag", "relative_intensity": null, "raman_active": true, "kinetic_energy": "C 77%, O 23%"}, {"frequency_cm-1": 3150, "symmetry": "Ag", "relative_intensity": null, "raman_active": true, "kinetic_energy": "H 93%", "motion": "stretches O–H"}, {"frequency_cm-1": 3164, "symmetry": "Au", "relative_intensity": 19, "raman_active": false, "kinetic_energy": "H 94%", "motion": "stretches O–H"}, {"frequency_cm-1": 3307, "symmetry": "Ag", "relative_intensity": null, "raman_active": true, "kinetic_energy": "H 94%", "motion": "stretches O–H"}, {"frequency_cm-1": 3322, "symmetry": "Au", "relative_intensity": 17, "raman_active": false, "kinetic_energy": "H 94%", "motion": "stretches O–H"}, {"frequency_cm-1": 3421, "symmetry": "Ag", "relative_intensity": null, "raman_active": true, "kinetic_energy": "H 95%", "motion": "stretches O–H"}, {"frequency_cm-1": 3431, "symmetry": "Au", "relative_intensity": 8, "raman_active": false, "kinetic_energy": "H 94%", "motion": "stretches O–H"}, {"frequency_cm-1": 3489, "symmetry": "Au", "relative_intensity": 9, "raman_active": false, "kinetic_energy": "H 94%", "motion": "stretches O–H"}, {"frequency_cm-1": 3500, "symmetry": "Ag", "relative_intensity": null, "raman_active": true, "kinetic_energy": "H 94%", "motion": "stretches O–H"}]}}, "structure": {"cell": {"a": 5.072, "b": 7.317, "c": 8.834, "alpha": 65.34, "beta": 76.58, "gamma": 75.24}, "sites": [["Mn", "1a", 0, 0, 0], ["H", "1b", 0, 0, 0.5], ["H", "1g", 0, 0.5, 0.5], ["H", "2i", 0.088, 0.3886, 0.8602], ["H", "2i", 0.1834, 0.2996, 0.0369], ["H", "2i", 0.2402, 0.823, 0.2842], ["H", "2i", 0.4692, 0.7747, 0.1441], ["C", "2i", 0.3285, 0.3148, 0.2833], ["C", "2i", 0.3692, 0.3325, 0.4359], ["C", "2i", 0.3654, 0.7984, 0.5661], ["C", "2i", 0.4, 0.822, 0.7159], ["O", "2i", 0.1421, 0.3764, 0.1953], ["O", "2i", 0.1934, 0.2664, 0.9373], ["O", "2i", 0.1828, 0.8744, 0.4678], ["O", "2i", 0.2276, 0.4157, 0.5356], ["O", "2i", 0.2698, 0.9246, 0.7995], ["O", "2i", 0.2689, 0.7992, 0.1801]], "relaxed_in": "r²SCAN+U+rVV10 (U = 1.7 eV on Mn)", "starting_structure": "a measured one from the Crystallography Open Database"}, "ground_state": {"method": "r²SCAN+U+rVV10", "program": "dft", "energy_above_hull_meV_per_atom": 197, "magnetic_order": "ferromagnetic", "kind_of_order_is_decided_in_this_method": false}, "notes_on_the_results": {"notes": ["The mode at 737i cm⁻¹ would give the strongest line if its frequency were real. No line or strength counts as a value, since the structure is unstable.", "The Born charges, as means over directions and each element's atoms, are 2.64 for Mn, 0.79 for H, 0.95 for C and −1.52 for O. A line's dipole needn't follow from the mean Born charges, since their principal values run from 2.14 to 3.37 for Mn, from −0.11 to 3.50 for H, from −1.13 to 3.60 for C and from −3.84 to −0.44 for O.", "An imaginary frequency means that in r²SCAN+U+rVV10 the crystal would distort along that vibration. Moving the atoms along the vibration at 737i cm⁻¹ would lower the space group to P1.", "A proton lies in a short hydrogen bond, which harmonic vibrations describe poorly.", "The remaining notes are on the crystal's structure and ground state.", "Its volume ends 6% smaller than in the measured structure from which it began. The calculation leaves out thermal and zero-point expansion.", "The magnetic order is undecided, since the lowest states are too close to rank with confidence.", "The gap depends on the order: in r²SCAN+U+rVV10 and on the same k-points, another state, with opposed spins and no net moment, has a gap that is 0.07 eV wider."]}, "run_times": {"this_property": ["r²SCAN+U+rVV10 finite-difference Γ-point phonons with their ground state (31 atoms, 64 k-points, spin-polarised): 19 min on 16 vCPUs (AMD EPYC).", "r²SCAN+U+rVV10 single point with Berry-phase polarisation, 94 runs (31 atoms, 96 k-points, spin-polarised): 13 to 53 s each on 16 vCPUs, summing to 38 min.", "HSE06 single point (31 atoms, 18 k-points, spin-polarised): 16 s on 16 vCPUs (AMD EPYC).", "HSE06 DFPT permittivity and Born charges with their ground state (31 atoms, 18 k-points, further k-points of its own for the field's response, spin-polarised): 3.8 min on 32 vCPUs (AMD EPYC).", "Together these used 17 vCPU-hours."]}}